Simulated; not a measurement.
{"formula": "CeY2PuO8", "space_group": "Pmmm", "property": "relaxed structure and formation energy", "method": {"name": "r²SCAN", "program": "dft", "known_error": "On compounds of Pa to Cm in our tests, with or without rVV10, it missed over 50 measured formation enthalpies by 0.07 to 0.08 eV per atom and 147 volumes by 2.2% on average."}, "notes": ["A learned potential took the relaxation's first steps, and DFT finished it. No distortion of lower symmetry was looked for, except any that an order of spins or orbitals brings, so the crystal may be unstable against one.", "The values with spin–orbit coupling rest on a further run, with no atom moved and the spins started along c. All the others leave it out. With Pa to Cm we haven't tested the coupling's effect on the formation energy against measurement, and it can differ much between functionals and between programs.", "The hull is built from a list of measured and predicted phases of these elements, in the same method. Most of those were relaxed by a learned potential and then loosely by DFT, which in a few left the potential's cell as it was.", "In our tests the cohesive energies of 22 transition metals missed by 0.4 eV per atom on average, and a compound carries its elements' errors in proportion.", "In our tests the cohesive energies of Th to Cm missed by up to 1 eV per atom.", "The density takes Pu's mass number as 244.", "A label such as O1 counts that element's sites, in the structure's order.", "Our list of phases has no other structure of this formula, so none was compared.", "A partly filled 5f shell has several states in r²SCAN, and a calculation can end in one that is up to 0.1 eV per atom above the lowest, with another gap and another ranking of the magnetic orders.", "The moments on plutonium are the spins alone, without the orbital moment, which opposes the spin and is usually as large or larger. The real moments on plutonium, and their order, may be quite different, or they may vanish.", "Plutonium has no stable isotope, so this crystal is radioactive.", "Its gap is called direct or indirect in the zone of the magnetic cell, which is twice as large as the crystal's primitive cell and folds its bands. r²SCAN puts the filled 5f levels of plutonium too high and the empty ones too low, so the real gap may be much wider than r²SCAN's, as it was by 1.5 to 2 eV in our tests of three dioxides.", "r²SCAN can choose the wrong magnetic order, or give one to a crystal that really has none."], "caution": "Some of these results are doubtful; see the notes after them.", "values": {"formation_energy_eV_per_atom": -3.453, "energy_above_hull_meV_per_atom": 52, "cohesive_energy_eV_per_atom": 6.63, "band_gap_eV": 0.5, "gap_is_direct": true, "least_direct_gap_eV": 0.5, "density_g_per_cm3": 7.53, "volume_Å3_per_atom": 12.68, "magnetic_order": "antiferromagnetic", "kind_of_order_is_decided_in_this_method": false, "net_moment_μB_per_formula_unit": 0.0, "formation_energy_with_spin_orbit_eV_per_atom": -3.489, "band_gap_with_spin_orbit_eV": 0.46, "dimensions_of_bonding": 3, "is_polar": false, "nearest_neighbours_Å": {"Pu–O": 2.14, "Ce–O": 2.32, "Y–O": 2.32}, "neighbours": {"Ce": "8 O (4 at 2.32 and 4 at 2.39 Å) [CeO₈ cube]", "Y": "8 O (2 at 2.32, 2 at 2.34 and 4 at 2.36 Å) [YO₈ cube]", "Pu": "8 O (4 at 2.14 and 4 at 2.27 Å) [PuO₈ cube]", "O1": "2 Y at 2.32 Å and 2 Ce at 2.32 Å", "O2": "2 Pu at 2.27 Å and 2 Y at 2.34 Å", "O3": "1 Pu at 2.14 Å, 2 Y at 2.36 Å and 1 Ce at 2.39 Å"}, "shortest_distances_of_other_pairs_Å": {"Y–Y": 3.7, "Ce–Pu": 3.74, "Y–Pu": 3.77, "Ce–Y": 3.79, "Ce–Ce": 3.81, "Pu–Pu": 3.81}, "lowest_mixture_of_other_formulas": [{"formula": "YPuO4", "space_group": "R-3m", "share_of_atoms": 0.4, "formation_energy_eV_per_atom": -3.519, "structure_is_from": "OQMD"}, {"formula": "Y6PuO12", "space_group": "R-3", "share_of_atoms": 0.317, "formation_energy_eV_per_atom": -3.687, "structure_is_by_analogy": true}, {"formula": "CeO2", "space_group": "Fm-3m", "share_of_atoms": 0.25, "formation_energy_eV_per_atom": -3.718, "structure_is_from": "the Materials Project"}, {"formula": "O2", "space_group": "C2/m", "share_of_atoms": 0.033, "formation_energy_eV_per_atom": -0.028, "structure_is_from": "the Materials Project"}], "energy_above_that_mixture_meV_per_atom": 52}, "structure": {"cell": {"a": 3.807, "b": 5.345, "c": 7.479}, "sites": [["Ce", "1a", 0, 0, 0], ["Y", "2t", 0.5, 0.5, 0.253], ["Pu", "1c", 0, 0, 0.5], ["O", "2o", 0.5, 0.2486, 0], ["O", "2p", 0.5, 0.2305, 0.5], ["O", "4u", 0, 0.2402, 0.2703]], "relaxed_in": "r²SCAN", "before_relaxation": {"source": "a calculated one from the Alexandria database", "space_group": "Pmmm", "cell": {"a": 3.819, "b": 5.379, "c": 7.562}, "sites": [["Ce", "1a", 0, 0, 0], ["Y", "2t", 0.5, 0.5, 0.2511], ["Pu", "1c", 0, 0, 0.5], ["O", "2o", 0.5, 0.2483, 0], ["O", "2p", 0.5, 0.2294, 0.5], ["O", "4u", 0, 0.2401, 0.269]]}}, "notes_on_the_results": {"notes": ["Through its 8 O, Ce shares edges with 2 Ce, 8 Y and 2 Pu. Through its 8 O, Y shares edges with 4 Ce, 4 Y and 4 Pu. Through its 8 O, Pu shares edges with 2 Ce, 8 Y and 2 Pu.", "The formation energy is relative to fcc Ce, hcp Y (ferromagnetic in r²SCAN, unlike the real metal; the moments lower that metal by about 40 meV per Y atom), distorted δ-Pu (not its usual form, antiferromagnetic in r²SCAN, unlike the real metal) and O₂ molecules.", "The magnetic order is undecided, since the lowest states are too close to rank with confidence.", "The gap depends on the order: in r²SCAN and on the same k-points, another state, with a net moment of 2.0 μB per formula unit, has a gap that is 0.14 eV narrower.", "Spin–orbit coupling changes the gap by at most a third, and on average narrows the direct gaps by under a third of the least one, so the bands are taken not to be inverted by it."]}, "run_times": {"relaxation_and_ground_state": ["The learned potential PET-OMat, first guess at the structure, which DFT may not use (12 atoms): 8 s on 4 vCPUs (Intel Xeon).", "r²SCAN single point, 15 runs: from 8 s (12 atoms, 80 k-points, light settings) to 2.5 min (12 atoms, 240 k-points, spin-polarised) on 4 vCPUs, summing to 12 min.", "r²SCAN single point, 11 runs (spin-polarised): from 9 s (12 atoms, 72 k-points) to 1.8 min (48 atoms, 24 k-points, light settings) on 16 vCPUs, summing to 8.8 min.", "r²SCAN relaxation (12 atoms, 120 k-points, spin-polarised, 7 steps): 74 s on 16 vCPUs (Intel Xeon).", "r²SCAN single point with band energies, 3 runs (24 atoms, spin-polarised): from 23 s (40 k-points, bands at 10 k-points) to 72 s (120 k-points, bands at 84 k-points) on 16 vCPUs (Intel Xeon), summing to 2.5 min.", "r²SCAN+SOC single point with band energies, 2 runs (24 atoms, 40 k-points): 4.9 min (bands at 10 k-points) and 5.8 min (with a search for the band edges over many further k-points) on 16 vCPUs.", "Together these used 7.0 vCPU-hours."]}}